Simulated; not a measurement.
{"formula": "LiPbCu2Cl6", "space_group": "C2", "property": "Bader charges", "method": {"name": "r²SCAN+U+rVV10 (U = 3 eV on Cu), with Bader's analysis of the density", "program": "our DFT code", "known_error": "In our tests on over 100 crystals, our DFT code's and VASP's mean charges of an element differed by 0.01 e in the median, and by about 0.3 e at most, in perchlorates, where our DFT code's match a calculation with all the electrons."}, "notes": ["Sites are numbered by element in the order of the structure's list, and are given only where an element's atoms differ by 0.05 e or more.", "A Bader charge is not an oxidation state: in a salt it's usually smaller, and in an alloy it also counts how the atoms share the space.", "Our own script averages the atoms' charges, and gives any maximum of the density on a bond between two like atoms of a non-metal or metalloid to those atoms.", "The values leave out spin–orbit coupling.", "The remaining notes are on the crystal's structure and ground state.", "In our tests on five chlorides and bromides, the gap in r²SCAN with a U was up to 1.5 eV too narrow.", "r²SCAN+U+rVV10 can choose the wrong magnetic order, or give one to a crystal that really has none.", "Where Cu is beyond divalent, the gap and the moments can be false: r²SCAN with a U gave both to LaCuO₃, whose films are paramagnetic metals (Wang et al., arXiv:2504.07369, 2025)."], "caution": "The crystal's structure or ground state is in some doubt; see the notes after the results.", "values": {"mean_charges_e": {"Li": 0.9, "Pb": 1.36, "Cu": 0.84, "Cl": -0.66}, "charges_of_unlike_sites_e": {"Cu1": 0.9, "Cu2": 0.79, "Cl1": -0.7, "Cl2": -0.69, "Cl3": -0.69, "Cl4": -0.67, "Cl5": -0.61, "Cl6": -0.58}, "mean_basin_volumes_Å3": {"Li": 3.7, "Pb": 23.3, "Cu": 14.3, "Cl": 29.7}}, "structure": {"cell": {"a": 12.997, "b": 10.583, "c": 7.262, "beta": 110.07}, "sites": [["Li", "2a", 0, 0, 0], ["Li", "2b", 0, 0.4274, 0.5], ["Pb", "2a", 0, 0.3666, 0], ["Pb", "2b", 0, 0.0643, 0.5], ["Cu", "4c", 0.1863, 0.7683, 0.4896], ["Cu", "4c", 0.1889, 0.6644, 0.9746], ["Cl", "4c", 0.1142, 0.1507, 0.9095], ["Cl", "4c", 0.118, 0.2819, 0.4024], ["Cl", "4c", 0.1256, 0.4904, 0.7893], ["Cl", "4c", 0.1271, 0.9427, 0.2971], ["Cl", "4c", 0.1521, 0.8299, 0.7598], ["Cl", "4c", 0.1563, 0.6243, 0.2544]], "relaxed_in": "r²SCAN+U+rVV10 (U = 3 eV on Cu)", "starting_structure": "a calculated one from the Alexandria database"}, "ground_state": {"method": "r²SCAN+U+rVV10", "program": "our DFT code", "energy_above_hull_meV_per_atom": 90, "magnetic_order": "antiferromagnetic", "kind_of_order_is_decided_in_this_method": false}, "notes_on_the_results": {"notes": ["The remaining notes are on the crystal's structure and ground state.", "The crystal's relaxation began in space group C2/c with 20 atoms in the primitive cell, and didn't keep that symmetry.", "The ground state's band edges weren't searched for again with spin–orbit coupling, so its gap with that may be too wide."]}, "run_times": {"this_property": ["Our DFT code, r²SCAN+U+rVV10 single point with Bader charges (40 atoms, 120 k-points, spin-polarised): 8.8 min on 16 vCPUs (Intel Xeon)."]}}